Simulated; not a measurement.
{"material": "amorphous Hf₂Y₂O₇ on GaN", "family": "amorphous insulators on GaN and silicon carbide", "design": {"channel": "GaN", "host": "Y", "guest": "Hf", "share": 0.5, "nitrogen": 0}, "what": "band alignment of amorphous Hf₂Y₂O₇ on GaN(0001)", "method": "The line-up is the mean of 10 stacks in r²SCAN, and the insulator's edges are the median of 6 vibrating cells in dielectric-dependent PBE0. All were quenched with the learned potential PET-MAD. The channel's edges are HSE06's, with spin–orbit coupling. The code is our DFT code, but for the channel's lattice and spin–orbit shift and the permittivity, which are VASP's. The interfaces are abrupt, with no interlayer. A stack has a gap if r²SCAN gives it over 0.3 eV at its one k-point. The others are averaged in, and the barriers are unsound if they are the majority. The optical permittivity is from r²SCAN in VASP.", "check_against_measurements": {"summary": "Barriers for holes were compared with 18 photoemission values from three groups, mostly of simple oxides on GaN. A change of insulator within one group's values was 0.63 eV off, against 1.03 eV for predicting no change, but among the metal oxides alone it was hardly better than predicting no change. Barriers for electrons failed the same check (1.6 eV off, no better than no change), and oxynitrides, the interface's own dipole and the other properties are unchecked.", "properties": {"barrier for holes": {"bar": "missed, with an error in a change of 0.63 eV, where 0.5 was allowed and predicting no change gives 1.03", "least_change_taken_as_resolved": "0.65 eV"}}, "failed": {"barrier for electrons": "an error in a change of 1.63 eV, against a bar of 0.50 and 1.60 for predicting no change"}}, "known_limit": "Against 12 measured cases on GaN and SiC, ten of this method's conduction edges were within about 0.8 eV, as often high as low. MgO's was about 3 eV too low, and that of an oxide of Al and Ti 1.5 eV too high. So a change in the barrier for electrons between insulators was no better than predicting none.", "caveats": ["By our own rule, a cell is partly crystallised if its cations' strongest Bragg peak is over half a perfect crystal's. Glassy ones have 0.15 to 0.4 of it, and some lie between.", "The hybrid's gaps of these glasses can miss those of real films by about 2 eV either way. Silica's is 9.9 eV against a measured 8.9 (Afanas'ev and Stesmans, 2000), and MgO's barriers on GaN are 2.3 eV for holes and 0.1 for electrons, against a measured 1.2 and 2.8 (Supardan and colleagues, 2019)."], "against_photoemission": "This very pair wasn't compared. In the check's HfO₂ on GaN, the barrier for holes is 0.31 eV above the median of 2 series of measurements (whose values span 1.3 eV). This design may miss by another amount.", "percent_of_stacks_with_a_gap": 100.0, "channel_gap_ev": 3.154, "values": {"electron_barrier_ev": 1.725, "hole_barrier_ev": 1.305, "insulator_gap_ev": 6.184, "density_g_cm3": 7.044, "optical_permittivity": 3.93}, "standard_errors_of_sampling": {"electron_barrier_ev": 0.126, "hole_barrier_ev": 0.086, "insulator_gap_ev": 0.122, "density_g_cm3": 0.071, "optical_permittivity": 0.045}, "partly_crystallised_but_counted_with_the_rest": {"stacks": "3 of 10", "cells_of_the_glass": "0 of 6"}, "definitions": "The barrier for holes is the channel's valence edge less the insulator's, and that for electrons is the insulator's conduction edge less the channel's. By our own rule, the glass's valence edge passes over one filled level for every 20 anions, which in oxides usually puts it 0.2 to 0.7 eV under the highest, and with nitrogen can put it further. Its conduction edge passes over up to as many empty levels that are spread over fewer than ten atoms.", "run_times": ["r²SCAN and HSE06 on the channel's crystal in our DFT code (4 atoms): 11 s on 16 vCPUs (Intel Xeon).", "melt, quench and vibrations of the glass with PET-MAD, 6 runs (99 atoms): 831 to 927 s each on 4 vCPUs (Intel Xeon).", "r²SCAN relaxation of the glass in our DFT code, 6 runs (99 atoms): 112 to 301 s each on 16 vCPUs (AMD EPYC, Intel Xeon).", "levels of the glass in our DFT code, once with HSE06 and twice with dielectric-dependent PBE0, 6 runs (99 atoms): 342 to 863 s each on 16 vCPUs (AMD EPYC, Intel Xeon).", "melt and quench of the insulator on the channel with PET-MAD, 10 runs (276 atoms): 702 to 2,111 s each on 16 vCPUs (AMD EPYC, Intel Xeon).", "r²SCAN relaxation of the stack in our DFT code, 10 runs (366 atoms): 474 to 1,576 s each on 16 vCPUs (AMD EPYC, Intel Xeon)."]}